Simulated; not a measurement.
{"film": "amorphous In–Ga oxide (In:Ga = 2:1)", "defect": "two H in an oxygen vacancy", "method": "Plane-wave PAW DFT in VASP 6.6.1, with the potentials In_d, Ga_d_GW, Zn, O and H, at 450 eV, in a periodic amorphous cell of about 72 metal atoms, made self-consistent at the one k-point (¼, ¼, ¼). Each run begins with a rough one in PBEsol, which in a charged cell gives a BRMIX warning, as it starts from neutral atoms. Every run is a single point at a structure that r²SCAN relaxed in our DFT code, in a cell that a learned potential had quenched. A defect's structure is a minimum from a search about one site. It needn't be the lowest there, nor its charge the stable one. The cell has one defect for about 100 O, and a uniform background cancels any charge. Its O are matched to the perfect film's by the least movement, which also names any vacant site, and a distance from the defect is from the nearest of that site and its H. r²SCAN and LAK are meta-GGAs, and HSE06 is a screened hybrid. A shift is a core electron's binding energy, as XPS sees it, less its element's mean in the perfect cell. An initial-state shift has no hole, and is that of the depth of r²SCAN's 1s level, for the metals too. A shift with the hole comes from the cost in total energy of taking an electron from one atom's O 1s, In 3d, Ga 2p or Zn 2p shell and out of the cell, while the valence electrons relax, without spin, and the atoms and the other core electrons are held. That cost less the 1s level's depth is set against its mean over eight O, or two atoms of that metal, drawn at random from the perfect cell, and the difference is added to the initial-state shift. A defect's cell is aligned with the perfect one on the levels of the half of the atoms that lie furthest from the defect. The atoms described are any hydroxyl's O, the nearest metal to any H on metal and, where electrons are trapped, the nearby metal or pair of metals whose spheres gain most s electrons in r²SCAN. Beside an H, those must also match the metals that hold the electrons in our DFT code. If that leaves no O or no metal, the most changed one is added, which is that within 4 Å whose 1s level the defect moves most, up or down. In, Ga and Zn count as bonded to O within 2.65, 2.35 and 2.5 Å, and to H within 2.45, 2.2 and 2.25, and H to O within 1.3.", "film's_making": "The film is modelled by 8 cubic, periodic and stoichiometric cells of 180 atoms, with no surface and no hydrogen of their own. A learned potential cooled each from a melt, at 10 K/ps from 1,900 to 700 K, at no pressure. r²SCAN relaxed the cells to zero pressure, though a cube keeps a shear stress of about 1 GPa, and aged them: it put a vacancy (neutral, and +2) or a proton at each O, or a hydride beside each metal atom, relaxed, undid that and relaxed again, and kept any form that was over 0.04 eV lower with no O–O or metal–metal bond. A wider search can still find lower ones. A sputtered or ALD film isn't made so, and its structure may differ.", "known_errors": "An initial-state shift can have the wrong sign beside a defect: in our first 450 or so defects, r²SCAN's hole added 0.4 to 1.0 eV at a hydroxyl, and took 0.3 to 1.0 eV from a metal with trapped electrons, 0.2 ± 0.1 from a hydride's metal and 0.1 ± 0.2 from an O beside a vacancy. Beside a charged defect that was alone, with no free carriers, the shifts would be roughly 0.2 eV higher for each positive charge and lower for each negative one, which can be 100% of them, and that isn't added. The few drawn atoms leave the zero of the shifts with a hole unsure by about 0.04 eV, or 8% of a shift of 0.5 eV. In five defects' cells, a cutoff of 600 eV or four k-points moved r²SCAN's shifts by at most 0.01 eV, or 2% of their mean size. Between gases, such shifts were within about 5% of those of PySCF with all electrons, though each metal had only two or three gases. No larger cell was tried, and no second code has repeated a film.", "lab_check": "Against hydroxyls' measured O 1s shifts in eight crystalline hydroxides and oxyhydroxides, r²SCAN's were 14% (0.16 eV) off on average, mostly too small, which passes our bar of 25%. LAK's and HSE06's were 12% off. In amorphous InGaZnO₄, ZnGa₂O₄ and ZnAl₂O₄, seven separations of O 1s from a metal's line, less the same in that metal's own oxide, were 92% (0.23 eV) off in r²SCAN, which misses that bar, though the sources themselves scatter by 0.1 to 0.3 eV. The shifts of metal–metal bonds in GaSe and InSe had the right sign and were 33% too small, but are too few for a test. No shift at a vacancy or a hydride was checked.", "series": "XPS shifts: pairs of H in oxygen vacancies in amorphous In–Ga oxide (In:Ga = 2:1)", "cell": {"name": "cell 1, site 134", "atoms_with_no_defect": "In48 Ga24 O108", "side_Å": 13.25, "film's_density_g/cm³": 6.44}, "charge": "+2", "hydrogen_is": "one H on metal and a hydroxyl", "metals_about_the_vacant_site_in_the_perfect_film": "In3Ga", "atoms_within_4_Å_of_the_defect_or_described_below,_by_their_numbers_in_this_cell,_xyz_in_Å": "the vacant site: 0.08 -0.48 0.64; H 179: 0.00 0.00 0.00; H 180: -2.18 -3.41 -1.80; O 126: -2.09 -4.41 -1.62; O 91: -2.35 -1.93 -2.17; In 44: -1.53 -0.97 -0.56; In 47: 1.55 -0.22 -1.18; O 143: 0.96 0.49 2.24; Ga 65: -0.94 0.60 2.15; In 20: -3.80 -4.75 -0.48; In 42: -1.41 -5.04 -3.55; O 81: -2.41 -0.26 1.30; O 169: -1.42 -2.56 0.94; O 85: 0.31 -1.97 -1.67; In 0: 1.91 -1.41 2.28; O 130: 2.64 -1.16 0.34; O 117: -2.09 1.00 -1.39; O 92: 2.00 1.87 -0.65; O 132: -0.84 2.31 1.36; O 82: -1.19 -3.20 -4.52; Ga 55: -1.63 2.42 -0.29; O 174: 0.43 0.51 -2.94; In 41: -0.70 -1.40 -3.60; In 35: -4.03 -1.29 -3.22; In 12: 2.18 1.92 1.41; Ga 68: 1.07 -3.63 -1.53; O 162: -5.14 -4.81 -2.03; O 99: -4.14 -3.29 0.89; O 113: 0.61 -4.98 -2.72; O 144: 0.49 -1.68 3.80; O 74: -5.38 -2.09 -1.82; Ga 64: -0.38 -3.98 1.35; O 89: 0.69 -4.75 -0.03; O 172: -3.22 -5.99 -4.15; O 120: 1.21 -3.57 2.28; O 170: -0.55 3.24 -1.66; O 109: -1.50 0.54 3.85; Ga 51: -3.04 -2.10 1.91; Ga 58: 1.29 3.39 -1.54; Ga 57: -4.69 -6.24 -3.09", "atoms": [{"line": "O 1s of atom 126", "is": "a hydroxyl's O", "neighbours_(and_how_many_O_each_metal_has)": "In at 2.08 Å (4 O), In at 2.14 Å (6 O); H at 1.025 Å", "from_the_defect_Å": 1.03, "in_the_perfect_film": "In at 2.02 Å (4 O), In at 2.06 Å (6 O), In at 2.39 Å (6 O)", "moved_from_there_Å": 0.77, "initial-state_shift_in_r²SCAN_eV": 0.59, "of_which_the_change_from_the_perfect_film_eV": 1.15, "shift_with_the_hole_eV": {"r²SCAN": 1.07, "LAK": 1.19, "HSE06": 1.07}}, {"line": "In 3d of atom 44", "is": "the nearest metal to an H on metal", "neighbours": "O at 2.05, 2.17, 2.19, 2.21 and 2.37 Å; H at 1.89 Å; nearest metal Ga at 3.11 Å", "from_the_defect_Å": 1.89, "in_the_perfect_film": "O at 2.06, 2.14, 2.17, 2.18, 2.19 and 2.37 Å; nearest metal Ga at 3.05 Å", "moved_from_there_Å": 0.21, "initial-state_shift_in_r²SCAN_eV": 0.25, "of_which_the_change_from_the_perfect_film_eV": 0.51, "shift_with_the_hole_eV": {"r²SCAN": 0.14, "LAK": 0.11, "HSE06": 0.14}}], "other_atoms_within_4_Å": {"columns": "the atom (and its neighbours), its distance from the defect in Å, its initial-state shift in r²SCAN, and the change in that from the perfect film, in eV", "rows": ["O 91 (In3) 1.54 -0.10 0.29", "In 47 (5 O and 1 H, was 6 O) 1.96 0.63 0.14", "O 143 (In2Ga) 2.06 0.44 0.69", "Ga 65 (4 O, was 5 O) 2.11 0.38 0.45", "In 20 (4 O) 2.48 0.39 0.30", "In 42 (6 O) 2.52 0.07 0.17", "O 81 (In2Ga2) 2.58 0.56 0.49", "O 169 (InGa2) 2.58 0.13 -0.02", "O 85 (In3Ga) 2.60 0.40 0.01", "In 0 (5 O, was 6 O) 2.62 0.36 0.14", "O 130 (In3) 2.67 0.32 0.21", "O 117 (In3Ga, was In2Ga) 2.70 -0.14 0.22", "O 92 (In3Ga, was In2Ga) 2.81 0.74 0.07", "O 132 (InGa2) 2.81 0.82 0.27", "O 82 (In2Ga) 2.91 -0.06 0.02", "Ga 55 (4 O) 2.93 0.25 0.17", "O 174 (In3Ga) 3.01 0.37 0.03", "In 41 (6 O) 3.08 0.01 0.06", "In 35 (5 O) 3.15 -0.06 0.07", "In 12 (4 O) 3.23 0.56 0.27", "Ga 68 (4 O) 3.28 0.16 0.05", "O 162 (InGa2) 3.28 0.00 0.11", "O 99 (In2Ga) 3.33 0.03 0.16", "O 113 (In2Ga) 3.33 0.28 0.27", "O 144 (In2Ga) 3.40 -0.11 0.01", "O 74 (In2Ga) 3.46 -0.43 0.07", "Ga 64 (4 O) 3.60 0.26 -0.01", "O 89 (In2Ga2) 3.63 0.95 0.07", "O 172 (In2Ga) 3.64 0.14 0.12", "O 120 (In2Ga2) 3.67 0.52 0.12", "O 170 (In2Ga2) 3.68 0.62 0.14", "O 109 (In2Ga) 3.72 -0.41 0.18", "Ga 51 (5 O) 3.74 -0.01 0.19", "Ga 58 (4 O) 3.94 0.35 0.04", "Ga 57 (4 O) 4.00 -0.02 0.09"]}, "initial-state_shifts_in_r²SCAN_of_the_cell's_106_O_other_than_a_hydroxyl's": {"mean_change_from_the_perfect_film_of_the_21_within_4_Å_eV": 0.17, "greatest_eV": {"here": 1.2, "at_the_same_sites_in_the_perfect_film": 1.0}, "number_over_+0.8_eV": {"here": 3, "at_the_same_sites_in_the_perfect_film": 2}}, "rough_addition_to_the_shifts_beside_the_defect_if_it_were_alone,_with_no_background_or_free_carriers,_as_a_point_charge_in_the_film's_calculated_static_permittivity_eV": 0.35, "mean_seconds_for_one_hole_on_16_vCPUs,_with_the_last_two_starting_from_r²SCAN's_orbitals": {"the start in PBEsol": 254, "r²SCAN": 422, "LAK": 532, "HSE06": 2280}, "run_times": ["r²SCAN ground state, with core levels and field gradients, in VASP, 2 runs (180 to 181 atoms): 743 to 1,201 s each on 16 vCPUs (AMD EPYC, Intel Xeon).", "single points with a core hole in r²SCAN, then LAK, then HSE06, in VASP, 2 runs (181 atoms): 3,419 to 3,560 s each on 16 vCPUs (Intel Xeon).", "LAK ground state, with core levels and field gradients, in VASP (181 atoms): 964 s on 16 vCPUs (AMD EPYC).", "HSE06 ground state, with core levels and field gradients, in VASP (181 atoms): 4,153 s on 16 vCPUs (AMD EPYC)."]}